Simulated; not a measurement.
{"formula": "LaAg3Ga2", "space_group": "C2/m", "property": "optical response and colour of a metal", "method": {"name": "r²SCAN", "program": "dft", "known_error": "In our tests on 21 metals, its reflectance near 633 nm missed the measured one by 4 percentage points in the median, but by 19 to 28 in copper, TiN and AuAl₂, and in an earlier test by 38 in VN."}, "notes": ["The spectrum is that of independent particles, without local fields or spin–orbit coupling. The free electrons' damping isn't calculated, but taken as 0.1 eV. The transitions between bands are smeared by 0.1 eV, and their lifetimes, which would smooth peaks and dips, are left out.", "A reflectance is a flat surface's at normal incidence, and the colour is that of its mirror reflection in daylight. They and ε are means over polarisations. The film is free-standing and has that mean ε, and the sunlight is AM1.5G. The sphere is far smaller than the wavelength, and a value for a range is a mean over photon energy.", "r²SCAN puts the filled d bands of Ag too high, so any transitions from them begin too low, in a true metal by some tenths of an eV. r²SCAN misplaces the f levels of La, so the transitions from or to them are unreliable.", "The lowest plasmon is taken as the first energy at which ε₁ rises through zero with an ε₂ under 2, or under 5 if that zero is sharp. The strongest peak of energy loss can lie far higher. Over 8 eV ε₁ often grazes zero, so the plasmon can be many eV wide, and another zero could have counted. Its energy hasn't been tested against measurement."], "values": {"unscreened_plasma_energy_of_free_electrons_eV": 3.98, "least_unscreened_plasma_energy_over_polarisations_eV": 3.4, "polarisation_of_plasmon_and_onset": "in the direction in which the crystal conducts best", "lowest_plasmon_eV": 10.96, "interband_onset_eV": null, "reflectance_percent": {"450 nm": 48, "550 nm": 59, "633 nm": 60, "650 nm": 60}, "permittivity_at_633_nm": {"ε1": -6.7, "ε2": 14}, "interband_ε2": {"0.5 eV": 97, "0.75 eV": 53, "1 eV": 36, "1.25 eV": 27, "1.5 eV": 20, "2 eV": 14, "3 eV": 8.2, "5 eV": 7.7}, "plasmonic_quality_−ε1/ε2_at_633_nm": 0.48, "colour_CIELAB": {"L*": 81, "a*": -3, "b*": 9, "C*": 10}, "sunlight_absorbed_by_an_opaque_piece_percent": 35, "daylight_through_a_10_nm_film_percent": 32, "width_of_hyperbolic_range_eV": 0.0, "absorption_of_a_small_sphere_in_water_um2_per_um3": {"400 to 700 nm": 25, "700 to 1350 nm": 5.1}, "mean_interband_ε2_from_800_to_2500_nm": 42}, "structure": {"cell": {"a": 16.602, "b": 4.316, "c": 7.725, "beta": 116.24}, "sites": [["La", "4i", 0.1495, 0, 0.0684], ["Ag", "4i", 0.0403, 0, 0.3749], ["Ag", "4i", 0.3155, 0, 0.556], ["Ag", "4i", 0.4032, 0, 0.3164], ["Ga", "4i", 0.1967, 0, 0.6993], ["Ga", "4i", 0.4816, 0, 0.8296]], "relaxed_in": "r²SCAN", "starting_structure": "a calculated one from the Alexandria database"}, "ground_state": {"method": "r²SCAN", "program": "dft", "energy_above_hull_meV_per_atom": 81, "magnetic_order": "none"}, "notes_on_the_results": {"notes": ["The free electrons' plasma energy is 3.98 eV (4.6 along b, 3.8 at 12° from a and 3.4 at 14° from c). The plasmon is given for light polarised in the direction in which the crystal conducts best. That polarisation's ε₁ first rises through zero at 3.69 eV, but with an ε₂ of 6.5 that is too damped to count as a plasmon. The lowest zero that is sharp, or has little loss, is the plasmon at 10.96 eV.", "For light polarised in the direction in which the crystal conducts best, the ε₂ of the transitions between bands is already over 1 at 0.3 eV, the lowest energy that is looked at, so no onset is given. A clear window, in which it stays under 1 just above the plasmon, is looked for only where the plasmon lies under 5 eV.", "At 633 nm, depending on the polarisation, the reflectance runs from 56 to 61%, a contrast of 5 points.", "The absorption of a small sphere of it in water has no strong, clear peak between 0.5 and 5 eV, but rises to 69 μm² per μm³ by 5 eV. The sphere's plasmon needs ε₁ near −3.5 and a small ε₂.", "From 3.33 eV to 4.38 eV, ε₁ is negative for one polarisation and positive for another, and that is the widest of several such stretches. But to count as hyperbolic it has to be larger in size than ε₂ in both, and no such range is 0.05 eV wide. Within that stretch it comes nearest at 3.54 eV, where ε is −0.78 + 6.7i at 7° from c and 0.89 + 8.1i nearly perpendicular to the bc plane."]}, "run_times": {"this_property": ["r²SCAN single point with independent-particle optics (12 atoms, 240 k-points, 60-point k-mesh for the optics, 191 bands, k·p interpolation between the k-points): 20 s on 16 vCPUs (AMD EPYC)."]}}